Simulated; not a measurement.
{"formula": "LaTiO3Br", "space_group": "C2/m", "property": "spin–orbit splittings at the band edges", "method": {"name": "r²SCAN with spin–orbit coupling", "program": "dft", "known_error": "In our tests on 11 semiconductors with no atom heavier than tellurium, r²SCAN's split-off energies were typically 5% under the measured ones (in Carrier and Wei, arXiv:cond-mat/0403409), while its gaps are usually too narrow, and its spin splittings have had only one test against measurement (Sakano et al., arXiv:1205.3005)."}, "notes": ["The bands, and so the gap, were made self-consistent with spin–orbit coupling, with no atom moved.", "The crystal has an inversion, which with time reversal keeps every level twofold, so no band's spins are split.", "Coordinates of k are in the reciprocal axes of the conventional cell.", "The remaining notes are on the crystal's structure and ground state.", "In a wide-gap oxide of Ti, V, Nb, Ta, Mo or W, the gap in r²SCAN is typically 0 to 15% below the measured edge of absorption, by our tests."], "structure": {"cell": {"a": 9.858, "b": 4.027, "c": 11.024, "beta": 105.62}, "sites": [["La", "4i", 0.223, 0, 0.2239], ["Ti", "4i", 0.3762, 0, 0.5568], ["O", "4i", 0.1699, 0, 0.4464], ["O", "4i", 0.3455, 0, 0.7167], ["O", "4i", 0.4277, 0, 0.3899], ["Br", "4i", 0.1093, 0, 0.9002]], "relaxed_in": "r²SCAN", "starting_structure": "a calculated one, made by putting other elements into a structure from the Materials Project or the Crystallography Open Database and relaxing it with the learned potential PET-OMat"}, "values": {"r²SCAN_gap_without_the_coupling_eV": 3.51, "r²SCAN_gap_with_the_coupling_eV": 3.43, "valence_top_at": "zone-boundary point k = (1, 0, 0)", "conduction_bottom_at": "near k = (0.83, 0, −0.5)", "valence_spin_splitting_meV": 0, "valence_spin_splitting_coefficient_α_eV_Å": 0, "conduction_spin_splitting_meV": 0, "conduction_spin_splitting_coefficient_α_eV_Å": 0}, "ground_state": {"method": "r²SCAN", "program": "dft", "energy_above_hull_meV_per_atom": 23, "magnetic_order": "none"}, "notes_on_the_results": {"notes": ["Without the coupling, neither edge is a threefold level that lies clear of the other bands, so no split-off energy is given."]}, "run_times": {"this_property": ["r²SCAN+SOC single point with band energies (12 atoms, 48 k-points, with a search for the band edges over many further k-points): 20 s on 16 vCPUs (Intel Xeon)."]}}